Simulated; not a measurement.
{"formula": "C24H20CdN10O6", "space_group": "P-1", "property": "spin–orbit splittings at the band edges", "method": {"name": "r²SCAN with spin–orbit coupling", "program": "dft", "known_error": "In our tests on 11 semiconductors with no atom heavier than tellurium, r²SCAN's split-off energies were typically 5% under the measured ones (in Carrier and Wei, arXiv:cond-mat/0403409), while its gaps are usually too narrow, and its spin splittings have had only one test against measurement (Sakano et al., arXiv:1205.3005)."}, "notes": ["The bands, and so the gap, were made self-consistent with spin–orbit coupling, with no atom moved.", "The crystal has an inversion, which with time reversal keeps every level twofold, so no band's spins are split.", "Coordinates of k are in the reciprocal axes of the conventional cell.", "The remaining notes are on the crystal's structure and ground state.", "In a crystal of molecules, the gap in r²SCAN+rVV10 was typically 35 to 45% narrower than by G₀W₀ in our tests."], "caution": "The crystal's structure or ground state is in some doubt; see the notes after the results.", "values": {"r²SCAN_gap_without_the_coupling_eV": 2.17, "r²SCAN_gap_with_the_coupling_eV": 2.17, "valence_top_at": "Γ", "conduction_bottom_at": "zone-boundary point k = (0, 0, 0.5)", "valence_spin_splitting_meV": 0, "valence_spin_splitting_coefficient_α_eV_Å": 0, "conduction_spin_splitting_meV": 0, "conduction_spin_splitting_coefficient_α_eV_Å": 0}, "structure": {"cell": {"a": 7.708, "b": 8.693, "c": 9.647, "alpha": 70.61, "beta": 80.14, "gamma": 77.19}, "sites": [["Cd", "1a", 0, 0, 0], ["C", "2i", 0.1, 0.6736, 0.4401], ["C", "2i", 0.1221, 0.5883, 0.2296], ["C", "2i", 0.2223, 0.5363, 0.503], ["C", "2i", 0.2456, 0.4513, 0.2886], ["C", "2i", 0.3027, 0.4225, 0.4267], ["C", "2i", 0.2973, 0.9174, 0.5604], ["C", "2i", 0.3362, 0.408, 0.9378], ["C", "2i", 0.399, 0.9164, 0.3164], ["C", "2i", 0.4276, 0.8104, -0.0019], ["C", "2i", 0.442, 0.2809, 0.4848], ["C", "2i", 0.4344, 0.7899, 0.6114], ["C", "2i", 0.4633, 0.2122, 0.6356], ["O", "2i", 0.019, 0.1992, 0.1054], ["O", "2i", 0.0594, 0.1664, 0.756], ["O", "2i", 0.1485, 0.0992, 0.3671], ["N", "2i", 0.0544, 0.7006, 0.3031], ["N", "2i", 0.2447, 0.5258, 0.8696], ["N", "2i", 0.2955, 0.9065, 0.0044], ["N", "2i", 0.2794, 0.9793, 0.4135], ["N", "2i", 0.4221, 0.2787, 0.0273], ["H", "2i", 0.0323, 0.7663, 0.4929], ["H", "2i", 0.079, 0.1556, 0.1969], ["H", "2i", 0.0798, 0.7138, 0.8782], ["H", "2i", 0.0689, 0.6144, 0.1259], ["H", "2i", 0.1973, 0.976, 0.6295], ["H", "2i", 0.2551, 0.5221, 0.612], ["H", "2i", 0.2929, 0.3633, 0.2275], ["H", "2i", 0.3688, 0.2544, 0.7179], ["H", "2i", 0.3752, 0.9749, 0.202], ["H", "2i", 0.4398, 0.7419, 0.7296]], "relaxed_in": "r²SCAN+rVV10", "starting_structure": "a measured one from the Crystallography Open Database"}, "ground_state": {"method": "r²SCAN+rVV10", "program": "dft", "energy_above_hull_meV_per_atom": 342, "magnetic_order": "none"}, "notes_on_the_results": {"notes": ["Without the coupling, neither edge is a threefold level that lies clear of the other bands, so no split-off energy is given.", "The remaining notes are on the crystal's structure and ground state.", "Its volume ends 6% smaller and its cell's a ends 6% shorter than in the measured structure from which it began. The calculation leaves out thermal and zero-point expansion."]}, "run_times": {"this_property": ["r²SCAN single point, 2 runs (61 atoms): 15 s (80 k-points) and 18 s (18 k-points) on 16 vCPUs.", "r²SCAN single point with band energies, 2 runs (61 atoms, 18 k-points): 21 s (bands at 14 k-points) and 35 s (bands at 76 k-points) on 16 vCPUs (Intel Xeon).", "r²SCAN+SOC single point with band energies (61 atoms, 18 k-points, with a search for the band edges over many further k-points): 45 s on 16 vCPUs (Intel Xeon).", "Together these used 36 vCPU-minutes."]}}